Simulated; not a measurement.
{"formula": "BaZr2O5", "space_group": "C2/m", "property": "Seebeck coefficient against doping and temperature", "of": {"carriers": "holes"}, "method": {"name": "Boltzmann equation at a constant relaxation time, on HSE06's bands with spin–orbit coupling, as our own script fitted them to its levels and r²SCAN's", "program": "The DFT code and BoltzTraP2 26.3.1", "known_error": "In our only tests with gaps over 1 eV in r²SCAN, on three oxides and TiCoSb, whose gaps reach 2.2 eV, it fell short of all 14 measured coefficients, typically by a third. Our checks add no k-points between the lines that a note describes, so a value can occasionally be off by several times what they show, above all where many bands cross near an edge, as in a supercell."}, "notes": ["Each mass is that of one parabolic band with as many holes and the same conductivity or Seebeck coefficient.", "While one sign of carrier conducts, the coefficient depends on how the relaxation time changes with energy, and not on its length. The second set of values has scattering in proportion to the density of states, which in doped crystals missed measurements by more, nearly always falling short, and sometimes had the wrong sign.", "The highest power factor is sought among the dopings of 10¹⁷ to 10²¹ per cm³ that give the coefficient the carriers' own sign, and leave the Fermi level within 0.5 eV of the gap.", "Doping only moves the Fermi level in the static crystal's bands, which is crude at 10²¹ per cm³. Phonon drag and polarons are left out, and whether the crystal can be so doped or so heated isn't calculated.", "The remaining notes are on the crystal's structure and ground state.", "The gap in r²SCAN is typically 20 to 30% too narrow, by our tests."], "caution": "Some of these results are doubtful; see the notes after them.", "structure": {"cell": {"a": 18.38, "b": 4.127, "c": 9.874, "beta": 102.17}, "sites": [["Ba", "2a", 0, 0, 0], ["Ba", "4i", 0.1494, 0, 0.5028], ["Zr", "4i", 0.2924, 0, 0.1292], ["Zr", "4i", 0.3421, 0, 0.8159], ["Zr", "4i", 0.4624, 0, 0.2915], ["O", "2d", 0, 0.5, 0.5], ["O", "4i", 0.0379, 0, 0.7231], ["O", "4i", 0.1765, 0, 0.1629], ["O", "4i", 0.2377, 0, 0.8991], ["O", "4i", 0.2983, 0, 0.6196], ["O", "4i", 0.35, 0, 0.3198], ["O", "4i", 0.3873, 0, 0.0617], ["O", "4i", 0.4497, 0, 0.8111]], "relaxed_in": "r²SCAN", "starting_structure": "a guess, made by putting other elements into another crystal's structure, and relaxing or resizing it with learned potentials"}, "values": {"net_doping_per_cm3": [1e+18, 1e+19, 1e+20, 1e+21], "seebeck_coefficient_microvolt_per_K": {"300 K": [657, 459, 260, 71], "600 K": [711, 512, 314, 118], "900 K": [747, 549, 350, 156]}, "seebeck_coefficient_with_scattering_by_density_of_states_microvolt_per_K": {"300 K": [655, 457, 260, 97], "600 K": [730, 532, 335, 144], "900 K": [758, 559, 361, 158]}, "seebeck_coefficient_by_axis_microvolt_per_K": {"best conducting": {"300 K": [680, 482, 284, 94], "600 K": [736, 537, 339, 138], "900 K": [769, 571, 372, 174]}, "second": {"300 K": [631, 433, 232, 16], "600 K": [663, 465, 264, 50], "900 K": [686, 487, 287, 80]}, "third": {"300 K": [null, null, null, null], "600 K": [null, null, null, null], "900 K": [null, null, null, null]}}, "conductivity_over_relaxation_time_1e18_per_ohm_m_s": {"300 K": [0.0062, 0.062, 0.61, 4.8], "600 K": [0.0052, 0.051, 0.51, 4.5], "900 K": [0.0047, 0.047, 0.46, 4.3]}, "conductivity_over_relaxation_time_by_axis_1e18_per_ohm_m_s": {"best conducting": {"300 K": [0.01, 0.1, 1.0, 10], "600 K": [0.01, 0.1, 1.0, 10], "900 K": [0.01, 0.1, 1.0, 10]}, "second": {"300 K": [0.0086, 0.085, 0.82, 4.4], "600 K": [0.0053, 0.053, 0.51, 3.2], "900 K": [0.0037, 0.037, 0.36, 2.4]}, "third": {"300 K": [null, null, null, null], "600 K": [null, null, null, null], "900 K": [null, null, null, null]}}, "fermi_level_below_the_valence_band_top_eV": {"300 K": [-0.15, -0.09, -0.03, 0.07], "600 K": [-0.34, -0.22, -0.09, 0.06], "900 K": [-0.54, -0.36, -0.18, 0.04]}, "conductivity_mass_in_electron_masses": {"300 K": [4.6, 4.6, 4.7, 5.8], "600 K": [5.5, 5.5, 5.5, 6.3], "900 K": [6.0, 6.1, 6.1, 6.6]}, "seebeck_mass_in_electron_masses": {"300 K": [3.6, 3.6, 3.4, 2.4], "600 K": [2.7, 2.7, 2.6, 2.2], "900 K": [2.4, 2.4, 2.4, 2.2]}, "highest_power_factor_over_relaxation_time_1e10_W_per_m_K2_s": {"300 K": 4.8, "600 K": 7.4, "900 K": 11}, "doping_at_that_power_factor_per_cm3": {"300 K": 3e+20, "600 K": 5e+20, "900 K": 8e+20}, "seebeck_coefficient_at_that_power_factor_microvolt_per_K": {"300 K": 182, "600 K": 182, "900 K": 175}, "gap_of_these_bands_eV": 4.66}, "ground_state": {"method": "r²SCAN", "program": "dft", "energy_above_hull_meV_per_atom": 88, "magnetic_order": "none"}, "notes_on_the_results": {"notes": ["The bands are r²SCAN's, corrected by a fit to HSE06's own levels at 36 k-points. Near the edges the fit misses a point that is left out of it by about 4 meV, on average.", "The bands have a gap of 4.66 eV, against a gap of 3.68 eV in r²SCAN with spin–orbit coupling.", "Within 0.3 eV of their top, the valence bands have maxima at the zone-boundary point k = (0.5, 0.5, −0.5) (one valley). Here k is in the reciprocal axes of the conventional cell. Valleys with a barrier of under 15 meV between them count as one. Where two bands cross, the interpolation can make the crossing look like a valley.", "The sums count the calculated bands' states within 1.2 eV of the band edges, with BoltzTraP2's limit on the Fermi function's argument (fd._FD_XMAX) set to 60. For the second set, our script finds the mean squared velocity at each energy in bins of 0.005 meV, on up to eight randomly shifted k-meshes.", "BoltzTraP2 interpolated the bands from 253 k-points that symmetry leaves distinct, and misses further points near the edges by about 1 meV. The crystal's lattice planes lie up to 9.7 Å apart, so each k-point near a band edge was put on a line of 12 across the zone, at right angles to those planes. As a check, the sums were repeated with lines of half as many, and with a Fourier series that is smoother from one line to the next, each time with other random shifts. That changes the given tables of Seebeck coefficients and conductivities by 5% or less, with a coefficient's size taken as at least 86 μV/K and at most 500. Any that it changes by over 5%, or doesn't give, is null, as is an axis's coefficient wherever its conductivity is. So is any mass or power factor that rests on one, or itself changes by over 10%, or whose best doping isn't settled. The values along an axis are null wherever it conducts under 2% as well as the best, since the fit's errors of a few meV can exceed the bands' own dispersion along it.", "The values without an axis are for grains of all orientations side by side. In so low a symmetry the axes are the conductivity's principal ones, which are found anew at each doping and temperature. It can conduct under 5% as well along the third as it does at best, so the coefficient there is of little use."]}, "run_times": {"this_property": ["r²SCAN+SOC single point with band energies, 4 runs (24 atoms, 24 k-points): from 16 s (bands at 6 k-points) to 43 s (bands at 36 k-points) on 16 vCPUs, summing to 1.9 min.", "Gaussian-process model of a hybrid's correction to the bands, 3 runs: 2 s each on 4 vCPUs (AMD EPYC), summing to 6 s.", "HSE06+SOC single point with band energies, 4 runs (24 atoms, 15 k-points, light settings): from 1.8 min (bands at 6 k-points) to 3.0 min (bands at 9 k-points) on 32 vCPUs (Intel Xeon), summing to 9.1 min.", "r²SCAN+SOC single point with band energies, 3 runs (24 atoms, 24 k-points, bands at 56 k-points): 1.8 to 4.4 min each on 16 vCPUs (Intel Xeon), summing to 8.6 min.", "BoltzTraP2, band interpolation and Boltzmann transport, 3 runs (24 atoms, 19 bands): from 20 s (130 irreducible k-points) to 23 s (253 irreducible k-points) on 4 vCPUs (AMD EPYC), summing to 64 s.", "BoltzTraP2, band interpolation and search for valleys (24 atoms, 19 bands, 91 irreducible k-points): 2 s on 4 vCPUs (AMD EPYC).", "Together these used 7.8 vCPU-hours."]}}